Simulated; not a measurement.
{"formula": "CrFeAlB2", "space_group": "Amm2", "property": "relaxed structure and formation energy", "method": {"name": "r²SCAN", "program": "dft", "known_error": "On magnetic metals in our tests, it missed measured formation enthalpies by 0.08 eV per atom and volumes by 2% on average. Its competing phases and elements may have used any of our builds. Put on one zero, their energies agreed within 0.13 meV per atom in nine of ten, but about one magnetic run in fifty ended in another state."}, "notes": ["A learned potential took the relaxation's first steps, and DFT finished it. No distortion of lower symmetry was looked for, except any that an order of spins or orbitals brings, so the crystal may be unstable against one.", "The hull is built from a list of measured and predicted phases of these elements, in the same method. Most of those were relaxed by a learned potential and then loosely by DFT, which in a few left the potential's cell as it was.", "In our tests the cohesive energies of 22 transition metals missed by 0.4 eV per atom on average, and a compound carries its elements' errors in proportion.", "The states at the Fermi level are averaged over about 0.1 eV.", "A label such as B1 counts that element's sites, in the structure's order.", "Our list of phases has no other structure of this formula, so none was compared.", "r²SCAN puts the magnetic metals Cr, Fe and Co too low in energy beside many of their compounds, so one that has been made can seem unstable, most of all where that element is among its competing phases. In our tests, the formation energies of CoSb, Co₂P, Zr₂Co, HfCo₂, FeGe, FeSi and Cr₃Si lay about 0.1 to 0.2 eV per atom above measured ones, but those of Pt's alloys with Cr or Fe (CrPt₃, FePt, FePt₃ and Fe₃Pt) lay about as far below.", "r²SCAN can give a metal moments that are too large, or that the real one lacks, and can choose the wrong order."], "values": {"formation_energy_eV_per_atom": -0.339, "energy_above_hull_meV_per_atom": 16, "cohesive_energy_eV_per_atom": 5.16, "band_gap_eV": 0.0, "states_at_fermi_level_per_eV_per_atom": 0.15, "unenhanced_sommerfeld_coefficient_mJ_per_K2_per_mol_of_atoms": 0.36, "density_g_per_cm3": 5.64, "volume_Å3_per_atom": 9.22, "magnetic_order": "ferrimagnetic", "kind_of_order_is_decided_in_this_method": true, "net_moment_μB_per_formula_unit": 1.0, "dimensions_of_bonding": 3, "is_polar": true, "nearest_neighbours_Å": {"B–B": 1.74, "Cr–B": 2.14, "Fe–B": 2.15, "Al–B": 2.24}, "neighbours": {"Cr": "6 B (4 at 2.14 and 2 at 2.15 Å), 4 Al at 2.63 Å, 2 Fe at 2.65 Å and 4 Cr (2 at 2.88 and 2 at 2.93 Å)", "Fe": "6 B (4 at 2.15 and 2 at 2.18 Å), 4 Al at 2.60 Å, 2 Cr at 2.65 Å and 4 Fe (2 at 2.88 and 2 at 2.93 Å)", "Al": "2 B at 2.24 and 2.25 Å (180° apart), 4 Fe at 2.60 Å, 4 Cr at 2.63 Å and 4 Al (2 at 2.88 and 2 at 2.93 Å)", "B1": "2 B at 1.74 Å (112° apart), 4 Cr at 2.14 Å, 2 Fe at 2.18 Å and 1 Al at 2.25 Å", "B2": "2 B at 1.74 Å (112° apart), 4 Fe at 2.15 Å, 2 Cr at 2.15 Å and 1 Al at 2.24 Å"}, "lowest_mixture_of_other_formulas": [{"formula": "Cr2AlB2", "space_group": "Cmmm", "share_of_atoms": 0.5, "formation_energy_eV_per_atom": -0.391, "structure_is_from": "the Materials Project"}, {"formula": "Fe2AlB2", "space_group": "Pbam", "share_of_atoms": 0.5, "formation_energy_eV_per_atom": -0.319, "structure_is_from": "our own calculations"}], "energy_above_that_mixture_meV_per_atom": 16}, "structure": {"cell": {"a": 2.926, "b": 2.884, "c": 10.928}, "sites": [["Cr", "2a", 0, 0, 0], ["Fe", "2a", 0, 0, 0.2969], ["Al", "2b", 0.5, 0, 0.6506], ["B", "2b", 0.5, 0, 0.4446], ["B", "2b", 0.5, 0, 0.8553]], "relaxed_in": "r²SCAN", "before_relaxation": {"source": "a calculated one from the Open Quantum Materials Database", "space_group": "Amm2", "cell": {"a": 2.925, "b": 2.905, "c": 10.935}, "sites": [["Cr", "2a", 0, 0, 0], ["Fe", "2a", 0, 0, 0.2953], ["Al", "2b", 0.5, 0, 0.6497], ["B", "2b", 0.5, 0, 0.443], ["B", "2b", 0.5, 0, 0.8549]]}}, "notes_on_the_results": {"notes": ["The formation energy is relative to antiferromagnetic bcc Cr, ferromagnetic bcc Fe, fcc Al and α-rhombohedral B.", "It has no gap, as the valence and conduction bands overlap, by at least 0.40 eV."]}, "run_times": {"relaxation_and_ground_state": ["The learned potential PET-OMat, first guess at the structure, which DFT may not use (5 atoms): 13 s on 4 vCPUs (AMD EPYC).", "r²SCAN single point (5 atoms, 216 k-points, spin-polarised): 22 s on 4 vCPUs (AMD EPYC).", "r²SCAN relaxation, 7 runs (spin-polarised): from 12 s (5 atoms, 800 k-points, 5 steps) to 31 s (20 atoms, 240 k-points, 5 steps) on 16 vCPUs (AMD EPYC), summing to 1.9 min.", "r²SCAN single point, 19 runs: from 11 s (5 atoms, 1,080 k-points, light settings) to 35 s (5 atoms, 2,160 k-points, spin-polarised) on 4 vCPUs (AMD EPYC), summing to 6.2 min.", "r²SCAN single point, 11 runs (spin-polarised): from 7 s (10 atoms, 486 k-points, light settings) to 25 s (20 atoms, 540 k-points) on 16 vCPUs (AMD EPYC), summing to 2.4 min.", "r²SCAN relaxation (5 atoms, 672 k-points, spin-polarised, 10 steps): 1.9 min on 16 vCPUs (AMD EPYC).", "r²SCAN single point with band energies, 3 runs (5 atoms, 2,160 k-points, spin-polarised): from 17 s (bands at 694 k-points) to 18 s (bands at 1,214 k-points) on 16 vCPUs (AMD EPYC), summing to 52 s.", "r²SCAN single point with band energies, 2 runs (5 atoms, 2,160 k-points, spin-polarised): 27 s (bands at 27 k-points) and 30 s (bands at 10 k-points) on 4 vCPUs (AMD EPYC).", "Together these used 2.4 vCPU-hours."]}}